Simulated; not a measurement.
{"formula": "NaCo2(SO3)2(OH)·H2O", "space_group": "P-1", "property": "a calculation that gave no result", "of": {"calculation": "the peeling of one layer"}, "method": {"name": "the peeling of one layer, for the crystal as relaxed in r²SCAN+U+rVV10 (U = 2.3 eV on Co)", "program": "The DFT code for the ground state"}, "notes": ["Those differ slightly, which adds to the error of any difference between the runs, and can by itself fail a check.", "The remaining notes are on the crystal's structure and ground state.", "In our tests on oxides, the gap in r²SCAN with a U missed measured ones by 0.5 eV on average, and was about as often too wide as too narrow.", "r²SCAN+U+rVV10 can choose the wrong magnetic order, or give one to a crystal that really has none."], "structure": {"cell": {"a": 6.283, "b": 7.711, "c": 8.779, "alpha": 100.19, "beta": 109.44, "gamma": 112.18}, "sites": [["Na", "2i", 0.0752, 0.1807, 0.4131], ["Co", "1a", 0, 0, 0], ["Co", "1d", 0.5, 0, 0], ["Co", "2i", 0.3169, 0.8293, 0.3085], ["H", "2i", 0.0519, 0.5541, 0.771], ["H", "2i", 0.1147, 0.7116, -0.0029], ["H", "2i", 0.2002, 0.4495, 0.2258], ["S", "2i", 0.2527, 0.2573, 0.7993], ["S", "2i", 0.4352, 0.6938, 0.6531], ["O", "2i", 0.0172, 0.8359, 0.351], ["O", "2i", 0.09, 0.5135, 0.201], ["O", "2i", 0.2107, 0.8519, 0.0695], ["O", "2i", 0.2289, 0.0791, 0.8672], ["O", "2i", 0.2891, 0.2565, 0.2308], ["O", "2i", 0.3186, 0.741, 0.7727], ["O", "2i", 0.4121, 0.2592, 0.702], ["O", "2i", 0.4717, 0.8581, 0.5716]], "relaxed_in": "r²SCAN+U+rVV10 (U = 2.3 eV on Co)", "starting_structure": "a measured one from the Crystallography Open Database"}, "ground_state": {"method": "r²SCAN+U+rVV10", "program": "dft", "energy_above_hull_meV_per_atom": 78, "magnetic_order": "ferrimagnetic"}, "notes_on_the_results": {"notes": ["One of the crystal's layers was to be taken out into vacuum, but its electrons with a U went into other orbitals than they fill in the crystal.", "The remaining notes are on the crystal's structure and ground state.", "Its opposed Co moments are equal, as in an antiferromagnet, and it counts as ferrimagnetic only because no symmetry relates their sites."]}, "run_times": {"this_calculation": ["r²SCAN+U+rVV10 single point, 2 runs (32 atoms, spin-polarised): 20 s (48 k-points) and 70 s (12 k-points, cell with vacuum) on 16 vCPUs (AMD EPYC).", "r²SCAN+U+rVV10 relaxation in a fixed cell (32 atoms, 12 k-points, spin-polarised, cell with vacuum, 12 steps): 1.9 min on 16 vCPUs (AMD EPYC).", "r²SCAN+U+rVV10 relaxation in a fixed cell (32 atoms, 12 k-points, spin-polarised, cell with vacuum, 13 steps): 21 min on 32 vCPUs (AMD EPYC).", "Together these used 12 vCPU-hours."]}}